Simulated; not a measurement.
{"property": "binding energies and charge levels of a defect pair", "host": "silicon", "formula": "Si", "space_group": "Fd-3m", "defect": "B on a site of Si next to an interstitial Li", "symbol": "B_Si–Li_i", "method": "The defects' values and the gaps are calculated by DFT, and not measured. The main ones are the hybrid HSE06's, with r²SCAN's beside them where those were obtained. The program is the DFT code, a plane-wave PAW code, at 420 eV, with one mean-value k-point in each supercell. In every functional the cell is held at r²SCAN's lattice, and the host's sites and the distances between them are r²SCAN's. At each charge r²SCAN relaxed many starts in the small cell (sites, bonds made or broken, spins and random moves), and the best of those in the main cell. HSE06 then relaxed the best few at the charges that might be stable, with further starts where a carrier might settle on one atom. In the main cell the lowest states' energies add r²SCAN's change from that k-point to a 2×2×2 mesh. Charged cells have Kumagai and Oba's correction (Phys. Rev. B 89, 195205), by our own code, with the static permittivity. Band edges are the perfect crystal's in the same functional, a hybrid's from a coarse mesh plus r²SCAN's change to a fine one, and they aren't shifted to the measured gap. As a check of the size, r²SCAN's lowest structures were relaxed again in the large cell. There is no spin–orbit coupling, dispersion term or vibrational energy. Each run's spin is collinear and fixed. Open shells with no net spin were tried only on dangling bonds in a covalent crystal, or where some moments had turned over by themselves. Holes on separate anions were mostly tried only with parallel spins, so their net spin is undecided.", "known_error": "Against 60 measured levels of pairs, most of them in Si and none a deep one in an oxide, this method's HSE06 missed by 0.09 eV on average and by at most 0.42, so close levels or spins may be in the wrong order, and 14 of the 60 came out metastable or at or beyond a band's edge. Against 18 measured binding energies HSE06 missed by 0.21 eV on average and by at most 0.74, nearly always binding too strongly. Other functionals' values weren't checked against measurements. Levels in wide-gap oxides and nitrides are probably less sure, since they move with the share of exact exchange. The large cell moved about 95% of r²SCAN's levels and bindings by 0.09 eV or less, though it tends to move a layered host's further. Searching 61 defects again, with three times the random moves, found a lower state in HSE06 for 5 of them, by 0.2 to 0.5 eV, and at 7 of 183 stable charges.", "definitions": "The two parts are nearest neighbours of their kinds of site, and an interstitial lies beside its partner or on an atom beside it. A binding energy is the separate parts' energy less the pair's, so it's positive where they attract. At a fixed charge the parts share it in the cheapest way that their counted states allow, which may leave a hole (h⁺) or an electron (e⁻) to the crystal. At a given Fermi level each has its own stable charge, and electrons come and go at that level. A neutral defect is the lowest of its neutral state and its charged ones with their carriers given to the crystal, at the band's edge or self-trapped. Each charge has the lowest sites, shape and spin that were found for it, so a level may join states on unlike sites. Levels are thermodynamic. Stable charges, structures and unlabelled values are HSE06's. A level at or just beyond an edge is of a localised state, and may lie inside the real gap, above all where HSE06's is too narrow. Another functional's values are for the same charges, from its own valence band, and may lie outside its own gap. They're left out where no such state was obtained in it, or its lowest isn't counted. A state isn't counted if a carrier has over 30% of its weight spread on the far half of the atoms, so shallow, hydrogen-like levels are missing, and such a donor or acceptor shows as charged across the gap. Nor is one in which the host breaks down at an extreme charge, by joining its anions with more holes than the parts bring or by further atoms leaving their sites, though most that have a milder charge's shape do count, as do most pairs with v_O at +2. Such states weren't searched in full. A state's energy is its cell's less the perfect cell's, with its electrons exchanged at the valence band's top and no reservoir for its atoms. Its nearest atoms are in Å from its middle. An atom's moment is the spin in its share of the cell, which can be a neighbour's dangling bond's. A small v is a vacancy.", "notes_with_values_in_HSE06_unless_they_name_another_method": [], "band_gap_eV": {"HSE06": 1.14, "r2SCAN": 0.77}, "binding_energies": {"at_fixed_charge": [{"reaction": "B_Si(-1) + Li_i(+1) → B_Si–Li_i(0)", "binding_eV": {"HSE06": 0.49, "r2SCAN": 0.48, "r2SCAN_in_the_large_cell": 0.47}}], "by_fermi_level_in_HSE06": [{"fermi_level": "the valence band's top", "reaction": "B_Si(-1) + Li_i(+1) → B_Si–Li_i(0)", "binding_eV": {"HSE06": 0.49}}, {"fermi_level": "mid-gap", "reaction": "B_Si(-1) + Li_i(+1) → B_Si–Li_i(0)", "binding_eV": {"HSE06": 0.49}}, {"fermi_level": "the conduction band's bottom", "reaction": "B_Si(-1) + Li_i(+1) → B_Si–Li_i(0)", "binding_eV": {"HSE06": 0.49}}], "between_neutral_defects_in_HSE06": {"binding_eV": {"HSE06": 1.63}, "with_their_carriers_in_the_crystal": ["B_Si(-1)", "Li_i(+1)"]}}, "stable_charges_in_HSE06": [0], "charge_transition_levels": [], "parts_alone": {"B_Si": {"stable_charges_in_HSE06": [-1], "charge_transition_levels": []}, "Li_i": {"stable_charges_in_HSE06": [1], "charge_transition_levels": []}}, "states": [{"method": "HSE06, with r²SCAN's change to the finer mesh in its energy", "charge": 0, "stable_for_fermi_levels_eV": [0.0, 1.14], "net_spin_μB": 0, "structure": "One Li lies between the sites, with 1 B at 2.20 Å and 9 Si at 2.44 to 2.80 Å. One B lies on a 4-fold site of Si, with 4 Si at 2.09 to 2.13 Å and 1 Li at 2.20 Å. Those two atoms are 2.20 Å apart.", "energy_eV": {"HSE06": 275.751}, "of_which_Kumagai_Oba_correction_eV": 0, "nearest_atoms": ["Li 0.64 0.63 -0.64", "B -0.64 -0.63 0.64", "Si -1.84 -1.84 1.84", "Si 0.57 0.57 1.91", "Si -1.91 0.57 -0.57", "Si 0.57 -1.91 -0.57", "Si 2.07 -0.72 -2.07", "Si -0.72 2.07 -2.07", "Si 2.07 2.07 0.72", "Si 0.71 0.71 -3.43", "Si 3.43 0.71 -0.71", "Si 0.71 3.43 -0.71"], "next_state_found": {"method": "HSE06, with r²SCAN's change to the finer mesh in its energy", "higher_by_eV": {"HSE06": 0.22}, "net_spin_μB": 0, "structure": "One Li lies between the sites, with 9 Si at 2.38 to 2.74 Å and 1 B at 2.68 Å. One B lies on a 4-fold site of Si, with 4 Si at 2.09 to 2.11 Å and 1 Li at 2.68 Å. Those two atoms are 2.68 Å apart."}}], "search": {"charges_tried": [-2, -1, 0, 1, 2], "r2SCAN_relaxations_in_the_small_cell": 204, "r2SCAN_relaxations_in_the_main_cell": 6, "HSE06_relaxations": 2}, "host_crystal": {"lattice": "relaxed in r²SCAN", "primitive_cell_Å": ["0.0000 2.7221 -2.7221", "-2.7221 -2.7221 0.0000", "0.0000 2.7221 2.7221"], "atoms_Å": ["Si -2.0415 0.6805 -2.0416", "Si -0.6805 2.0416 2.0416"], "static_permittivity_in_r2SCAN_xx_yy_zz": [11.7, 11.7, 11.7], "supercells": {"small": {"atoms": 64, "nearest_image_Å": 10.9}, "main": {"atoms": 216, "nearest_image_Å": 16.3, "matrix": [[-3, -6, -3], [-3, 0, 3], [-3, 0, -3]], "k_point": [0.23, -0.23, -0.25]}, "large": {"atoms": 512, "nearest_image_Å": 21.8}}}, "run_times": ["search of many r²SCAN relaxations, four at a time, in the small cell, 9 runs (64 to 65 atoms): 269 to 817 s each on 16 vCPUs (AMD EPYC).", "r²SCAN relaxation, in the main cell, 7 runs: 70 to 205 s each on 8 vCPUs (AMD EPYC).", "HSE06 band edges, in the primitive cell (2 atoms): 7 s on 32 vCPUs (AMD EPYC).", "r²SCAN band edges, in the primitive cell, 2 runs (2 atoms): 6 to 14 s each on 32 vCPUs (AMD EPYC).", "HSE06 relaxation, in the main cell, 3 runs: 7 to 8 s each on one H100.", "r²SCAN single point, in the main cell on 2×2×2 k-points, 5 runs: 87 to 125 s each on 16 vCPUs (AMD EPYC).", "r²SCAN single point, in the main cell, 2 runs: 76 to 81 s each on 8 vCPUs (AMD EPYC).", "r²SCAN relaxation, in the large cell: 113 s on 32 vCPUs (AMD EPYC).", "r²SCAN relaxation, in the large cell: 9 s on one H100."]}